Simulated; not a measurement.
{"subject": "Diffusion of one Cu adatom on W(110)", "series": ["Adatoms on W(110), in which the adatom changes", "Cu adatoms on metals' bcc (110) faces, in which the substrate's metal changes"], "substrate": "The cell has W₆₄ and one adatom, in 10.95 × 10.95 Å at 109°, and is 22.2 Å high. It was cut from the bcc crystal (a = 3.162 Å in r²SCAN+rVV10), with close-packed rows along x, and its lowest 32 atoms are held. The clean slab was relaxed in each semilocal method, also from one random shake, which found nothing lower by over 0.02 eV. No other reconstruction was tried, whatever the real face does.", "method": {"r²SCAN+rVV10": "Plane-wave PAW in the DFT code, with a cutoff of 450 eV (the middle of a smooth one), 3 × 3 k-points centred on Γ, Gaussian smearing of 0.15 eV extrapolated to zero, and a dipole correction. Sites and saddles were run without spin, unless a test of each found a lower magnetic state. Each site and saddle is converged to 0.03 eV/Å on DFT's own forces, and each saddle's DFT curvature along its path is negative or nearly zero, unless a doubt says otherwise. Forces had an SCF tolerance of 1e-6 eV an atom, which is looser than the default. Each energy had the default, and the program's search for lower electronic states.", "PBEsol": "Converged in the same way at its own lattice constant (-0.2%), with a cutoff of 420 eV. Its points began at r²SCAN+rVV10's, and it had no search of its own for other sites or paths.", "RPBE": "Converged in the same way at its own lattice constant (+1.1%), with a cutoff of 420 eV. Its points began at r²SCAN+rVV10's, and it had no search of its own for other sites or paths.", "search": "The learned potential PET-MAD-S v1.6.0 and then PET-OMat-S v1.0.0, corrected to this case's 10 r²SCAN+rVV10 points, proposed the structures. From 6 unlike places it found 1 site and traced 2 paths between sites, and 6 exchanges with one surface atom, of which DFT followed the lowest if it came within about 0.6 eV of the hops. Every energy here is DFT's, but which sites a saddle joins, and the stability of each point in other directions, rest on that corrected potential. An exchange that DFT didn't follow can still end far below the adatom's lowest site.", "left_out": "The energies have no zero-point or thermal part, and no spin–orbit coupling. The cell is neutral, and the surface has no defects but those named."}, "known_errors": ["Against 87 measured barriers on flat faces, mostly of metals, r²SCAN+rVV10's median error is 26% (0.08 eV), more often too high than too low, which misses our mark of 20%. Between cases that share an adatom or a substrate and differ by over 0.1 eV, it has the right order in 169 of 186 pairs, with a mean error of 47% of the mean difference. The measurements have errors too, and those of different laboratories sometimes differ severalfold. On the 67 that all three have, the median errors are 25% in r²SCAN+rVV10, 26% in PBEsol and 19% in RPBE.", "Against 26 measured adsorption energies of metal atoms, nearly all on metals, r²SCAN+rVV10's median error is 26% (0.53 eV; always guessing the measured median gives 15%), and it binds too strongly in 21. That misses our mark of 10%.", "A harder search from other starts, begun on another potential, was made for 24 random cases of this sort. It changed none of 31 barriers by over 0.03 eV, and 2 more had a value in only one of the searches. Rearranged structures are only met by chance, and it met one over 0.1 eV below the usual search's lowest in 1 of those cases. In one its lowest site was 1.6 eV (20%) higher.", "In 15 random cases on flat metals, two more layers with a finer k-mesh and more vacuum changed barriers by a mean of 0.01 eV (2% of their mean size) and at most 0.03 eV, and adsorption energies by a mean of 0.04 eV (1% or less of their mean size) and at most 0.14 eV. In 1 case the larger cell gave no barrier. In one more the two cells' lowest sites were unlike structures, 2.8 eV apart.", "In 11 random cases on flat metals, a wider cell changed barriers by a mean of 0.01 eV (3% of their mean size) and at most 0.07 eV, and adsorption energies by a mean of 0.04 eV (1% of their mean size) and at most 0.11 eV. In one more the two cells' lowest sites were unlike structures, 1.1 eV apart."], "meanings": "An adsorption energy is from the clean slab and the free atom, and is negative where the atom binds. A barrier for hopping is the highest saddle on the lowest route that was found from the adatom's lowest site to a copy of it, less that site's energy. A structure counts as rearranged, and not as a site, if an atom of the slab has left its place, or if the adatom lies over 2 Å below where it would touch the slab from above (by covalent radii).", "energies_eV": {"barrier for hopping, in the easiest direction": {"r²SCAN+rVV10": 0.324, "PBEsol": 0.328, "RPBE": 0.258}, "adsorption energy": {"r²SCAN+rVV10": -3.934, "PBEsol": -3.89, "RPBE": -3.088}}, "agreement_between_methods": ["The barrier for hopping spans 0.070 eV among these 3 methods, or 23% of their mean size.", "The adsorption energy spans 0.846 eV among these 3 methods, or 23% of their mean size.", "They agree on the sign of each energy that more than one of them gives."], "rates_per_second": {"about": "At 25, 100, 250 and 400 °C, for crossing one copy of that saddle from the site that its barrier counts from, by transition-state theory with no tunnelling or recrossing. Every method takes r²SCAN+rVV10's prefactors, which treat the adatom alone, on a held slab, as a quantum harmonic oscillator. The prefactors haven't been checked against measurements, and an error of 0.1 eV in a barrier changes a rate 49-fold at 25 °C and 5.6-fold at 400 °C.", "hopping, in the easiest direction": {"prefactor": "8.0e11, 8.0e11, 8.0e11, 8.0e11 (from vibrations of 0.7, 3.8 and 5.6 THz at the site, and 3.3 and 5.9 THz across the saddle)", "r²SCAN+rVV10": "2.7e6, 3.4e7, 6.1e8, 3.0e9", "PBEsol": "2.3e6, 3.0e7, 5.5e8, 2.8e9", "RPBE": "3.5e7, 2.6e8, 2.6e9, 9.4e9", "fastest_over_slowest": "15, 8.8, 4.7, 3.3"}}, "routes_in_r²SCAN+rVV10": {"barrier for hopping, in the easiest direction": "Routes of this height span the whole plane. On the corrected potential one of them has 1 move, of 2.7 Å, and advances by (-2.7, 0.0) Å."}, "sites_and_saddles_in_r²SCAN+rVV10": {"lowest site": {"place": "a long bridge (the lattice's own site)", "nearest_neighbours_A": "2 W at 2.49, 1 W at 2.88, 1 W at 2.89", "height_over_the_clean_slab's_outermost_atom_A": 1.88, "most_displaced_atom_of_the_slab": "W, by 0.05 Å", "adatom's_Bader_charge_e": -0.23, "adatom's_Hirshfeld_moment_muB": 0.0, "change_in_the_work_function_eV": -0.23, "atoms_around_the_adatom_A": "Cu 0.00 0.00 0.00; W -0.94 -1.34 -1.88; W 0.95 1.33 -1.88; W -1.81 1.28 -1.84; W 1.82 -1.29 -1.84; W 0.01 0.00 -4.04"}, "saddle of the hop": {"energy_over_the_lowest_site_eV": 0.324, "place": "a short bridge", "nearest_neighbours_A": "2 W at 2.48", "height_over_the_clean_slab's_outermost_atom_A": 2.03, "most_displaced_atom_of_the_slab": "W, by 0.04 Å", "adatom's_Bader_charge_e": -0.18, "adatom's_Hirshfeld_moment_muB": 0.0, "change_in_the_work_function_eV": -0.32, "adatom's_rough_share_of_the_motion_along_the_path": 0.98, "atoms_around_the_adatom_A": "Cu 0.00 0.00 0.00; W -0.48 1.33 -2.03; W 0.48 -1.33 -2.03; W -2.27 -1.28 -2.01; W 2.27 1.28 -2.01; W -3.20 1.30 -2.02; W 3.20 -1.30 -2.02"}}, "clean_surface": {"work_function_eV": {"r²SCAN+rVV10": 4.98, "PBEsol": 4.91, "RPBE": 4.67}, "top_layer's_d_band_centre_from_the_Fermi_level_eV": {"r²SCAN+rVV10": {"W": 0.0}}}, "free_atom": {"moment_muB": {"r²SCAN+rVV10": 1.0, "PBEsol": 1.0, "RPBE": 1.0}}, "run_times": ["r²SCAN+rVV10 relaxation of a bulk metal in the DFT code (1 atoms): 9 s on 8 vCPUs (AMD EPYC).", "r²SCAN+rVV10 relaxation of a clean slab (64 atoms): 432 s on 16 vCPUs (AMD EPYC).", "search for sites and paths on the learned potential PET-MAD-S v1.6.0 (65 atoms): 181 s on 8 vCPUs (AMD EPYC).", "r²SCAN+rVV10 single points that steer the search in the DFT code (65 atoms): 129 s on 16 vCPUs (AMD EPYC).", "search for sites and paths on the learned potential PET-OMat-S v1.0.0, corrected to the DFT points so far, 5 runs (65 atoms): 43 to 322 s each on 8 vCPUs (AMD EPYC, Intel Xeon).", "r²SCAN+rVV10 points that settle a minimum, and its search for lower states, in the DFT code (65 atoms): 452 s on 16 vCPUs (AMD EPYC).", "r²SCAN+rVV10 points that settle a saddle, and its search for lower states, in the DFT code (65 atoms): 444 s on 16 vCPUs (AMD EPYC).", "r²SCAN+rVV10 single point of a clean slab, with the search for lower states, in the DFT code (64 atoms): 322 s on 16 vCPUs (AMD EPYC).", "r²SCAN+rVV10 states of a free atom in the DFT code (1 atoms): 31 s on 8 vCPUs (AMD EPYC).", "r²SCAN+rVV10 single points for the adatom's vibrations in the DFT code, 2 runs (65 atoms): 242 to 334 s each on 16 vCPUs (AMD EPYC).", "PBEsol relaxation of a bulk metal in the DFT code (1 atoms): 8 s on 8 vCPUs (AMD EPYC).", "PBEsol relaxation of a clean slab, 2 runs (64 atoms): 22 to 196 s each on 16 vCPUs (AMD EPYC).", "PBEsol single point of a clean slab, with the search for lower states, in the DFT code (64 atoms): 198 s on 16 vCPUs (AMD EPYC).", "PBEsol states of a free atom in the DFT code (1 atoms): 11 s on 8 vCPUs (AMD EPYC).", "PBEsol points that settle a minimum, and its search for lower states, in the DFT code (65 atoms): 186 s on 16 vCPUs (AMD EPYC).", "PBEsol points that settle a saddle, and its search for lower states, in the DFT code (65 atoms): 213 s on 16 vCPUs (AMD EPYC).", "RPBE relaxation of a bulk metal in the DFT code (1 atoms): 7 s on 8 vCPUs (AMD EPYC).", "RPBE relaxation of a clean slab, 2 runs (64 atoms): 18 to 209 s each on 16 vCPUs (AMD EPYC).", "RPBE single point of a clean slab, with the search for lower states, in the DFT code (64 atoms): 231 s on 16 vCPUs (AMD EPYC).", "RPBE states of a free atom in the DFT code (1 atoms): 11 s on 8 vCPUs (AMD EPYC).", "RPBE points that settle a minimum, and its search for lower states, in the DFT code (65 atoms): 229 s on 16 vCPUs (AMD EPYC).", "RPBE points that settle a saddle, and its search for lower states, in the DFT code (65 atoms): 260 s on 16 vCPUs (AMD EPYC)."]}